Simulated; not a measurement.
{"formula": "Ba7Rh2Ag2", "space_group": "P-1", "property": "orbital make-up of the electronic states", "method": {"name": "r²SCAN, with Löwdin's projections of the states", "program": "our DFT code", "known_error": "In our tests on 61 crystals, our DFT code and VASP agreed within 0.05 eV on a centre and 1 point on a share nine times in ten, but another choice of orbitals often changes a share by 10 to 60% of itself, and typically moves a centre by 0.1 eV, or by 0.3 for an early metal's d and 0.7 for a metal's p."}, "notes": ["Our DFT code projects the states on free atoms' orbitals, made orthogonal by Löwdin's method, and our own script averages over energy, so counts and shares are approximate.", "A shell's centre is the mean energy of the middle 80% of its filled states, over all its element's atoms, and its marks are the means around their 10% and 90% points. Its count includes its share of the bonds, so a formally empty shell has one too.", "Energies are from the Fermi level, and states are counted down to −12 eV, or −17 for Ba 5p. A shell may have gaps between its marks, so its centre is a mean and needn't be a level. Weight in a distant band can pull a mark far out, and the centre too.", "Densities of states are of both spins, and are converged to about 5%, except beside narrow peaks and in dips. Those at the Fermi level are averaged over about 0.1 eV, so beside a steep edge they take in its tail.", "The rest of the states lies in shells that aren't named, such as most elements' outer s, or in no orbital, as between the atoms. Most metals' empty p shells aren't projected on, so their neighbours' counts and shares take in part of that weight.", "The empty d shell of Ba is projected on for the shares, and not for the counts.", "The d shell of Ba is wide enough to take in part of the neighbours' states, so its weight at the Fermi level can be too high.", "These states are calculated without spin–orbit coupling, which would split Ba 5p."], "structure": {"cell": {"a": 7.713, "b": 7.754, "c": 7.818, "alpha": 101.83, "beta": 94.47, "gamma": 109.77}, "sites": [["Ba", "1a", 0, 0, 0], ["Ba", "2i", 0.0238, 0.6116, 0.2651], ["Ba", "2i", 0.427, 0.9593, 0.7417], ["Ba", "2i", 0.4785, 0.4949, 0.2369], ["Rh", "2i", 0.2967, 0.6994, 0.9982], ["Ag", "2i", 0.167, 0.124, 0.4514]], "relaxed_in": "r²SCAN", "starting_structure": "a calculated one from the Alexandria database"}, "values": {"filled_shells": {"Ba 5p": {"electrons_per_atom": 6.0, "centre_eV": -14.15, "lower_mark_eV": -14.7, "upper_mark_eV": -13.8}, "Rh 4d": {"electrons_per_atom": 9.1, "centre_eV": -1.74, "lower_mark_eV": -2.1, "upper_mark_eV": -1.5}, "Ag 4d": {"electrons_per_atom": 9.9, "centre_eV": -4.68, "lower_mark_eV": -5.0, "upper_mark_eV": -4.3}}, "states_at_the_fermi_level_per_eV_per_atom": 0.55, "mean_states_per_eV_per_atom_in_ranges_from_the_fermi_level": {"−1.5 to 0 eV": 0.56, "−0.3 to 0 eV": 0.67, "0 to 0.3 eV": 0.63, "0 to 1.5 eV": 0.99}, "shares_at_the_fermi_level_percent": {"Ba 5d": 69, "Rh 4d": 5, "Ag 4d": 1, "the rest": 26}, "states_at_the_fermi_level_per_eV_per_atom_of_its_element": {"Ba 5d": 0.6, "Rh 4d": 0.14, "Ag 4d": 0.018}}, "ground_state": {"method": "r²SCAN", "program": "our DFT code", "energy_above_hull_meV_per_atom": 50, "magnetic_order": "none"}, "notes_on_the_results": {"notes": ["Within 1.5 eV of the Fermi level the density of states, per eV and atom and averaged over about 0.1 eV, is highest (2.06) at the lower end of that range. Within 1.5 eV of the Fermi level it is lowest (0.016) at −0.95 eV."]}, "run_times": {"this_property": ["Our DFT code, r²SCAN single point with density of states, 2 runs (11 atoms, 5×5×5 k-mesh, 810-point k-mesh for the density of states): 3.1 to 3.2 min each on 16 vCPUs (Intel Xeon).", "Of these, the runs added for the analysis of the shells (methods run: r²SCAN) used 49 vCPU-minutes.", "Of these, the runs added for the analysis of the Fermi level (methods run: r²SCAN) used 51 vCPU-minutes.", "A calculation may also rest on runs that weren't added for it."]}}